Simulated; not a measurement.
{"formula": "Th(C2O4)2·2H2O", "space_group": "C2/c", "property": "Bader charges", "method": {"name": "r²SCAN+rVV10, with Bader's analysis of the density", "program": "our DFT code", "known_error": "In our tests on over 100 crystals, our DFT code's and VASP's mean charges of an element differed by 0.01 e in the median, and by about 0.3 e at most, in perchlorates, where our DFT code's match a calculation with all the electrons."}, "notes": ["A Bader charge is not an oxidation state: in a salt it's usually smaller, and in an alloy it also counts how the atoms share the space.", "Our own script averages the atoms' charges, and gives any maximum of the density on a bond between two like atoms of a non-metal or metalloid to those atoms.", "The values leave out spin–orbit coupling.", "The remaining notes are on the crystal's structure and ground state.", "The gap in r²SCAN+rVV10 is typically 20 to 30% too narrow, by our tests."], "structure": {"cell": {"a": 9.95, "b": 8.611, "c": 9.644, "beta": 90.98}, "sites": [["Th", "4e", 0, 0.2455, 0.25], ["H", "8f", 0.196, 0.2522, 0.6452], ["H", "8f", 0.2083, 0.1284, 0.768], ["C", "8f", 0.0509, 0.4536, 0.5436], ["C", "8f", 0.0685, 0.0317, 0.9769], ["O", "8f", 0.0839, 0.3223, 0.4988], ["O", "8f", 0.0933, 0.484, 0.1526], ["O", "8f", 0.1074, 0.0145, 0.3598], ["O", "8f", 0.1289, 0.1217, 0.0571], ["O", "8f", 0.2476, 0.2848, 0.278]], "relaxed_in": "r²SCAN+rVV10", "starting_structure": "a measured one from the Crystallography Open Database"}, "values": {"mean_charges_e": {"Th": 2.97, "H": 0.64, "C": 1.75, "O": -1.26}, "mean_basin_volumes_Å3": {"Th": 16.5, "H": 1.8, "C": 5.1, "O": 15.7}}, "ground_state": {"method": "r²SCAN+rVV10", "program": "our DFT code", "energy_above_hull_meV_per_atom": 68, "magnetic_order": "none"}, "notes_on_the_results": {"notes": ["The basins leave out 3% of the cell, where the density is under 0.001 electrons per bohr³."]}, "run_times": {"this_property": ["Our DFT code, r²SCAN+rVV10 single point with Bader charges (38 atoms, 100 k-points): 30 s on 16 vCPUs (AMD EPYC)."]}}